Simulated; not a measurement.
{"formula": "ScCo2CP", "space_group": "Cmcm", "property": "Bader charges", "method": {"name": "r²SCAN, with Bader's analysis of the density", "program": "our DFT code", "known_error": "In our tests on over 100 crystals, our DFT code's and VASP's mean charges of an element differed by 0.01 e in the median, and by about 0.3 e at most, in perchlorates, where our DFT code's match a calculation with all the electrons."}, "notes": ["A Bader charge is not an oxidation state: in a salt it's usually smaller, and in an alloy it also counts how the atoms share the space.", "Our own script averages the atoms' charges, and gives any maximum of the density on a bond between two like atoms of a non-metal or metalloid to those atoms.", "Electrons between the atoms, as in an electride, count as an atom's unless the density has a maximum there.", "The remaining notes are on the crystal's structure and ground state.", "r²SCAN puts the magnetic metals Cr, Fe and Co too low in energy beside many of their compounds, so one that has been made can seem unstable, most of all where that element is among its competing phases."], "caution": "The crystal's structure or ground state is in some doubt; see the notes after the results.", "structure": {"cell": {"a": 3.461, "b": 10.409, "c": 6.409}, "sites": [["Sc", "4c", 0, 0.4643, 0.25], ["Co", "8f", 0, 0.1651, 0.053], ["C", "4a", 0, 0, 0], ["P", "4c", 0, 0.7339, 0.25]], "relaxed_in": "r²SCAN", "starting_structure": "a calculated one, made by putting other elements into a structure from the Materials Project or the Crystallography Open Database and relaxing it with the learned potential PET-OMat"}, "values": {"mean_charges_e": {"Sc": 1.71, "Co": 0.17, "C": -1.35, "P": -0.7}, "mean_basin_volumes_Å3": {"Sc": 9.7, "Co": 10.5, "C": 11.9, "P": 15.1}}, "ground_state": {"method": "r²SCAN", "program": "our DFT code", "energy_above_hull_meV_per_atom": 50, "magnetic_order": "ferromagnetic", "kind_of_order_is_decided_in_this_method": false}, "notes_on_the_results": {"notes": ["The remaining notes are on the crystal's structure and ground state.", "The magnetic order is undecided, since the lowest states are too close to rank with confidence. DFT often gives a metal weak moments that the real one lacks, so this one's may not be real."]}, "run_times": {"this_property": ["Our DFT code, r²SCAN single point with Bader charges (10 atoms, 750 k-points, spin-polarised): 44 s on 16 vCPUs (AMD EPYC)."]}}